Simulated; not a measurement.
{"formula": "SnS", "space_group": "P4/m", "property": "Mössbauer parameters", "of": {"nucleus": "119Sn"}, "method": {"name": "r²SCAN+rVV10", "program": "dft", "known_error": "In our tests its isomer shifts missed 27 measured ones by 0.12 mm/s on average, and its splittings were typically a quarter off, and too large for tin(II)."}, "notes": ["The parameters are for atoms at rest. Velocities are for the γ ray of 23.87 keV. The splitting has the sign of eQVzz, for the excited level's tabulated quadrupole moment Q of −132 mb (Stone, IAEA, INDC(NDS)-0833, 2021). A site's number counts its element's sites in the structure's order.", "The isomer shift is against CaSnO₃ or SnO₂, from the density at the nucleus by a straight line that is fitted to the measured shifts of 27 sites. How well it ranks similar crystals hasn't been tested.", "Spin–orbit coupling is left out, which can move the gradients at and beside Sn. In our tests it moved some heavy elements' by next to nothing, and Bi's in Bi₂Se₃ by over half."], "caution": "The crystal's structure or ground state is in some doubt; see the notes after the results.", "structure": {"cell": {"a": 11.169, "c": 3.761}, "sites": [["Sn", "4j", 0.0726, 0.288, 0], ["Sn", "4k", 0.306, 0.59, 0.5], ["S", "4j", 0.176, 0.5045, 0], ["S", "4k", 0.1937, 0.7977, 0.5]], "relaxed_in": "r²SCAN+rVV10", "starting_structure": "a calculated one from the Alexandria database"}, "values": {"sites": {"Sn1": {"isomer_shift_mm_per_s": 3.4, "quadrupole_splitting_mm_per_s": 1.17, "Vzz_1e21_V_per_m2": -12.9, "asymmetry": 0.76, "Vzz_axis": "at right angles to c"}, "Sn2": {"isomer_shift_mm_per_s": 2.97, "quadrupole_splitting_mm_per_s": 1.14, "Vzz_1e21_V_per_m2": -13.7, "asymmetry": 0.1, "Vzz_axis": "at right angles to c"}}, "mean_isomer_shift_mm_per_s": 3.18}, "ground_state": {"method": "r²SCAN+rVV10", "program": "dft", "energy_above_hull_meV_per_atom": 124, "magnetic_order": "none"}, "notes_on_the_results": {"notes": ["By Löwdin's projections, Sn1's valence shell holds 1.82 s and 1.72 p electrons, of which the p orbital along the axis of Vzz holds 0.70 electrons, and the two across it 0.51 each on average; Sn2's valence shell holds 1.69 s and 1.90 p electrons, of which the p orbital along the axis of Vzz holds 0.76 electrons, and the two across it 0.57 each on average. These counts move charge from anions to cations, so they compare only between sites with like neighbours, and to about 0.03 electron. In our tests an imbalance of under 0.2 electron followed the gradient poorly. In a few test crystals an s electron was worth about +3.6 mm/s of shift, and a p electron −0.4.", "The remaining notes are on the crystal's structure and ground state.", "The crystal lies 124 meV per atom above another structure of this formula, a measured one (COD 8104281) in space group Pnma.", "At its size, the gap in r²SCAN+rVV10 is typically 20 to 40% too narrow, by our tests, and can be under half the real one."]}, "run_times": {"this_property": ["r²SCAN+rVV10 single point with electric field gradients (16 atoms, 80 k-points): 14 s on 4 vCPUs (AMD EPYC).", "r²SCAN+rVV10 single point (16 atoms, 80 k-points): 19 s on 4 vCPUs (AMD EPYC).", "Together these used 2.2 vCPU-minutes."]}}